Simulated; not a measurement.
{"formula": "Fe2(C2O4)(HPO4)2·2H2O", "space_group": "P-1", "property": "magnetic ground state among collinear orders", "method": {"name": "r²SCAN+U+rVV10 (U = 2.5 eV on Fe)", "program": "dft", "known_error": "On oxides and halides with a U in our tests, it told rightly whether a magnet has a net moment or is an antiferromagnet in 158 of 184, missed measured ordered moments by 0.3 μB on average, and gave an order to 10 of 11 that really have none. Its competing phases and elements may have used one too. Put on one zero, their energies agreed within 0.13 meV per atom in nine of ten, but about one magnetic run in fifty ended in another state."}, "notes": ["The moments are spins alone, and a site's is that within a sphere whose radius is about 0.4 of its atom's shortest bond.", "A label such as O1 counts that element's sites, in the structure's order.", "In our tests on oxides, the gap in r²SCAN with a U missed measured ones by 0.5 eV on average, and was about as often too wide as too narrow."], "caution": "Some of these results are doubtful; see the notes after them.", "structure": {"cell": {"a": 4.989, "b": 7.555, "c": 7.571, "alpha": 96.14, "beta": 101.17, "gamma": 107.08}, "sites": [["Fe", "2i", 0.0369, 0.256, 0.2974], ["H", "2i", 0.2521, 0.0823, 0.607], ["H", "2i", 0.253, 0.4009, 0.9787], ["H", "2i", 0.4534, 0.9617, 0.671], ["C", "2i", 0.1251, 0.9735, 0.0533], ["P", "2i", 0.3564, 0.4553, 0.712], ["O", "2i", 0.2039, 0.8529, 0.9715], ["O", "2i", 0.2121, 0.6018, 0.6718], ["O", "2i", 0.2293, 0.0584, 0.2161], ["O", "2i", 0.229, 0.3375, 0.8521], ["O", "2i", 0.2529, 0.9545, 0.6183], ["O", "2i", 0.2973, 0.3077, 0.5418], ["O", "2i", 0.3174, 0.4509, 0.2065]], "relaxed_in": "r²SCAN+U+rVV10 (U = 2.5 eV on Fe)", "starting_structure": "a measured one from the Crystallography Open Database"}, "values": {"magnetic_order": "antiferromagnetic", "kind_of_order_is_decided_in_this_method": true, "net_moment_μB_per_formula_unit": 0.0, "site_moments_μB": {"Fe": [3.98, -3.98], "O1": [0.05, -0.05], "O2": [0.1, -0.1], "O3": [0.04, -0.04], "O5": [0.03, -0.03], "O6": [0.07, -0.07], "O7": [0.08, -0.08]}, "list_of_orders": [{"order": "the ground state's order (spins opposed in all of the Fe–Fe pairs at 4.68 Å, none at 4.99 Å and all at 5.16 Å)", "energy_meV_per_magnetic_atom": -13.5}, {"order": "spins opposed in all of the Fe–Fe pairs at 4.68 Å, none at 4.99 Å and none at 5.16 Å", "energy_meV_per_magnetic_atom": -13.4}, {"order": "spins opposed in none of the Fe–Fe pairs at 4.68 Å, all at 4.99 Å and all at 5.16 Å", "energy_meV_per_magnetic_atom": -13.1}, {"order": "spins opposed in none of the Fe–Fe pairs at 4.68 Å, all at 4.99 Å and none at 5.16 Å", "energy_meV_per_magnetic_atom": -12.8}, {"order": "parallel spins", "energy_meV_per_magnetic_atom": 0}]}, "ground_state": {"method": "r²SCAN+U+rVV10", "program": "dft", "energy_above_hull_meV_per_atom": 31}, "notes_on_the_results": {"notes": ["By their coarse meshes of k-points, the list's energies can be several meV off.", "Spins are opposed in all of the Fe–Fe pairs at 4.69 Å and in none at 4.99 Å. The spins form alternating (010) layers, 3.5 to 3.6 Å apart.", "This is the lowest state found from 17 collinear starts. The list's distances and energies, per Fe, are from rougher runs with fewer k-points, on the structure relaxed from parallel spins. With the two compared states relaxed and with the full k-points, this state lies 13.6 meV per Fe below parallel spins. The list leaves out further states, from −12.3 up."]}}